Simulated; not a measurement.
{"formula": "SrWO4", "space_group": "I4_1/a", "property": "the electronic and static permittivities, Born charges and optical vibrations at Γ", "method": {"name": "the dielectric response, starting from the crystal as relaxed in HSE06", "program": "our DFT code", "run_in": "HSE06", "as_run": ["Our DFT code calculated the response to a field and the vibrations at Γ by perturbation theory in HSE06, for the relaxed crystal. The force constants come from a coarser k-mesh than usual, and are corrected by the change that r²SCAN shows between the two."], "by_quantity": ["birefringence: HSE06, of the electrons alone, at long wavelengths; in size", "refractive index: HSE06, of the electrons alone, at long wavelengths"], "in_general": "Perturbation theory gives the electronic permittivity and, except in most magnets, the Born charges. Where it can't take the ground state's functional, another stands in. Harmonic vibrations give the ions' part. Against measurements, r²SCAN's electronic permittivity was typically 5% off (HSE06's 2%), at worst 31% high or 66% low, and the top frequency 3%. Across 120 crystals, r²SCAN's static permittivity was typically 4% off below 20, and 21% above. Our DFT code gives the electrons' response and force constants. A repeat uses VASP. Our own scripts take slopes where runs give only forces or Berry phases, impose symmetry and sum rules, find the modes, and apply Gonze and Lee's formulas."}, "notes": ["Our DFT code calculated the response to a field and the vibrations at Γ by perturbation theory in HSE06, for the relaxed crystal. The force constants come from a coarser k-mesh than usual, and are corrected by the change that r²SCAN shows between the two."], "values": {"electronic_permittivity": 3.18, "static_permittivity": 8.9, "refractive_index": 1.785, "birefringence": 0.006, "lowest_optical_vibration_at_Γ_in_cm⁻¹": 76, "highest_vibration_at_Γ_without_the_longitudinal_shift_in_cm⁻¹": 955, "highest_vibration_at_Γ_with_the_longitudinal_shift_in_cm⁻¹": 955}, "structure": {"origin_choice": 2, "cell": {"a": 5.448, "c": 11.979}, "sites": [["Sr", "4a", 0, 0.25, 0.125], ["W", "4b", 0, 0.25, 0.625], ["O", "16f", 0.1379, 0.0153, 0.7069]], "relaxed_in": "HSE06", "starting_structure": "a calculated one from the Materials Project"}, "notes_on_the_results": {"notes": ["Electronic permittivity ε∞, with the ions held: 3.18 in the plane of a and b and 3.20 along c, with a mean of 3.18. Well below the gap and above the vibrations, the mean gives a refractive index of 1.785, and the birefringence is 0.006, with the higher index for a field along c.", "Born charges in e, as means over directions: Sr +2.82, W +4.35, O −1.79 (principal values −3.20, −1.15 and −1.02).", "Static permittivity, with the ions free and the cell held: 9.39 in the plane of a and b and 7.93 along c, with a mean of 8.90. Of the 5.71 that the ions add to the mean, 2.85 comes from the vibration at 134 cm⁻¹ (kinetic energy 53% Sr and 37% O), 0.73 from that at 133 cm⁻¹ (72% Sr and 25% W) and 0.54 from that at 257 cm⁻¹ (90% O). The polar vibrations' mean frequency, weighted by what each adds and taken over inverse squares, is 159 cm⁻¹.", "Optical vibrations at Γ, without the longitudinal shift, run from 76 to 955 cm⁻¹, and number 33. The lowest one's kinetic energy is 79% W and 15% O, and the highest one's 100% O. With the field that a long polar wave brings, the polar vibrations reach 921 cm⁻¹ at most, so the highest frequency is still the 955 of one that isn't polar."]}, "run_times": {"this_calculation": ["Our DFT code, HSE06 DFPT Γ-point phonons with their ground state (12 atoms, 32 k-points): 85 s on 16 vCPUs (AMD EPYC).", "Our DFT code, r²SCAN DFPT Γ-point phonons with their ground state, 2 runs (12 atoms): 10 s (32 k-points) and 42 s (75 k-points) on 16 vCPUs.", "Our DFT code, HSE06 single point (12 atoms, 16 k-points): 11 s on 16 vCPUs (Intel Xeon).", "Our DFT code, HSE06 DFPT permittivity and Born charges with their ground state (12 atoms, 16 k-points): 1.9 min on 16 vCPUs (AMD EPYC).", "Together these used 70 vCPU-minutes."]}}